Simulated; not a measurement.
{"formula": "TiNbGe", "space_group": "P4/nmm", "property": "magnetic ordering temperature, exchange couplings and magnons", "method": {"name": "r²SCAN linear response, with a classical Monte Carlo", "program": "The DFT code and UppASD 6.0.2"}, "notes": ["The spins are turned slightly, with all the electrons free to relax, and the energy is mapped on E = −Σ J e·e over pairs of unit vectors, so a positive J favours parallel spins.", "The model leaves out anisotropy, which can hold a collinear order against a small gain.", "The Curie–Weiss temperature is much rougher than an ordering temperature, and can have the wrong sign where couplings compete.", "A coupling's neighbours are the number of such pairs that an atom of its first site has, on average."], "caution": "Some of these results are doubtful; see the notes after them.", "values": {"neel_temperature_K": null, "mean_field_temperature_K": null, "curie_weiss_temperature_K": -28, "model_keeps_the_order": false, "magnon_bandwidth_meV": null, "mean_spins_with_what_they_induce_μB": {"Ti": 0.5}, "chief_couplings": [{"pair": "Ti–Ti", "distance_Å": 2.59, "neighbours": 2, "spins": "opposed", "J_meV": 10.8}, {"pair": "Ti–Ti", "distance_Å": 2.59, "neighbours": 2, "spins": "parallel", "J_meV": -0.6}, {"pair": "Ti–Ti", "distance_Å": 3.66, "neighbours": 2, "spins": "parallel", "J_meV": 4.1}, {"pair": "Ti–Ti", "distance_Å": 3.66, "neighbours": 2, "spins": "opposed", "J_meV": -1.3}, {"pair": "Ti–Ti", "distance_Å": 5.17, "neighbours": 4, "spins": "opposed", "J_meV": -9.5}, {"pair": "Ti–Ti", "distance_Å": 5.78, "neighbours": 8, "spins": "half opposed", "J_meV": {"from": -0.8, "to": 4.3}}, {"pair": "Ti–Ti", "distance_Å": 7.31, "neighbours": 2, "spins": "parallel", "J_meV": -3.9}, {"pair": "Ti–Ti", "distance_Å": 7.31, "neighbours": 2, "spins": "parallel", "J_meV": -0.9}, {"pair": "Ti–Ti", "distance_Å": 8.18, "neighbours": 8, "spins": "half opposed", "J_meV": -1.0}, {"pair": "Ti–Ti", "distance_Å": 9.35, "neighbours": 16, "spins": "half opposed", "J_meV": {"from": -0.29, "to": 0.17}}, {"pair": "Ti–Ti", "distance_Å": 10.34, "neighbours": 4, "spins": "parallel", "J_meV": 1.6}]}, "structure": {"origin_choice": 2, "cell": {"a": 3.657, "c": 7.353}, "sites": [["Ti", "2a", 0.75, 0.25, 0], ["Nb", "2c", 0.25, 0.25, 0.3684], ["Ge", "2c", 0.25, 0.25, 0.7354]], "relaxed_in": "r²SCAN", "starting_structure": "a calculated one from the Alexandria database"}, "ground_state": {"method": "r²SCAN", "program": "dft", "energy_above_hull_meV_per_atom": 65, "magnetic_order": "antiferromagnetic"}, "notes_on_the_results": {"notes": ["In this calculation it is a metal.", "All of one atom's couplings add up to: Ti +23.8 meV. In such a sum each counts as positive where it favours this order. The model fades them out between 12 and 24 Å, and each sum is of the faded ones, though the chief couplings are given whole. Pairs that the crystal's symmetry relates have different couplings in this order, which no Heisenberg model on a rigid lattice would give. One cause may be that the order strains the cell, so that the pairs' lengths differ from those listed by up to 0.02 Å. The couplings are therefore averaged, and then add up to: Ti +32.0 meV. In the model, parallel spins lie 20 meV per spin above this order, with the structure held.", "Cooled in UppASD, the model ends in a spiral or canted state, 1.7 meV per spin below this order. That gain is 9.7% of the cooled state's energy. In that state the Ti–Ti pairs at 2.59 Å that are opposed in this order have a mean cosine of +0.96, and the Ti–Ti pairs at 2.59 Å that are parallel in this order have a mean cosine of −0.96. That is for the averaged couplings. With those that were calculated, a small turn lowers this order's energy markedly, so a canted state or another order may lie lower.", "In a classical Monte Carlo (UppASD) the cooled state orders at 75 K, against 137 K in mean field. Since that state isn't the collinear order that was calculated, neither of its temperatures is given as a value. Couplings from small turns may not hold so far from the calculated order, so they suggest only that turning some spins would lower it. In one direction its order has next to no stiffness, since its layers or chains are hardly coupled or since couplings cancel, and a lone layer or chain of such spins never quite orders. So the Monte Carlo's figure is only an estimate: the temperature at which the order spreads across the finite sample that was simulated, or across one of its layers. Whether and where the real crystal orders would depend on its anisotropy and on quantum fluctuations, which are left out.", "The response is on a k-mesh of 500 points, with a smearing of 0.1 eV.", "A metal's distant couplings converge slowly. In our test on 142 metals of up to 16 atoms, by the force theorem, a k-mesh 1.5 times as fine, with the couplings faded out by 36 Å, changed the mean-field temperature by a median 1%. It changed those stiffnesses and magnon speeds that we would give as values by a median 3%, and one in ten by over 14%, and it reversed the order's stability against small turns in 9 of the metals.", "The remaining notes are on the crystal's structure and ground state.", "The crystal lies 65 meV per atom above another structure of this formula, one from OQMD in space group P-62m.", "DFT often gives a metal weak moments that the real one lacks, so this one's may not be real.", "In its magnetic order, a distortion shifts atoms by up to 0.01 Å, which is averaged out in the structure that is given."]}, "run_times": {"this_property": ["r²SCAN single point (12 atoms, 72 k-points, spin-polarised, light settings): 19 s on 4 vCPUs (Intel Xeon).", "r²SCAN single point with exchange couplings (12 atoms, 500 k-points, spin-polarised): 8.9 min on 16 vCPUs (Intel Xeon).", "UppASD, classical Heisenberg Monte Carlo temperature scan with the model's ground state (4 spins and 2,404 couplings per cell, supercells of some thousands of spins): 20 min on 4 vCPUs (Intel Xeon).", "Together these used 3.7 vCPU-hours."]}}